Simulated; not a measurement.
{"formula": "Si2(CN2)N2", "space_group": "Aea2", "property": "point defect", "of": {"defect": "Ga on C's site"}, "method": {"name": "r²SCAN supercell at one k-point, searched from several starting structures in PBEsol, corrected for its size, and set against HSE06's band edges, with the energies of the states that are stable or nearly so from a larger supercell of 168 atoms", "program": "VASP 6.6.1, with our DFT code for the band edges and the permittivity, and pydefect 0.10.1 for the correction", "known_error": "This sort of defect wasn't checked systematically, but donors' levels deeper than 0.1 eV were 0.4 eV from measured ones on average, and anion vacancies' 0.6 eV, and localised holes were up to 0.8 eV too deep; formation energies were 0.5 eV off for Schottky and Frenkel pairs, nearly all in halides, and a like calculation of neutral oxygen vacancies was 0.8 eV off; those tests had no larger supercell."}, "notes": ["Charges from +3 to −1 were calculated, in a supercell of 84 atoms whose images lie 10.9 Å apart. There, at one mean-value k-point, away from Γ, VASP relaxed 22 defect structures with PBEsol, and then, with r²SCAN, the best at each charge that the defect held. A relaxation stops, often at its first step in the second functional, once it is predicted to gain under 4 meV more in the first or 8 meV in the second, and that gain is counted. One that runs out of steps may have up to 50 meV left. The size correction (after Kumagai and Oba) uses a static permittivity of 4.9 to 8.8 by axis.", "The remaining notes are on the crystal's structure and ground state.", "The gap in r²SCAN is typically 20 to 30% too narrow, by our tests."], "caution": "Some of these results are doubtful; see the notes after them.", "structure": {"cell": {"a": 5.469, "b": 13.925, "c": 4.85}, "sites": [["Si", "8b", 0.0971, 0.2023, 0], ["C", "4a", 0, 0, 0.0489], ["N", "8b", 0.0286, 0.0856, 0.0551], ["N", "8b", 0.1257, 0.2281, 0.6543]], "relaxed_in": "r²SCAN", "starting_structure": "a calculated one from the Materials Project"}, "values": {"host_band_gap_eV": 5.77, "stable_charges": [0, -1], "further_charges_may_be_stable": true, "transition_levels": [{"charges": "0/-1", "above_valence_band_eV": 2.15, "below_conduction_band_eV": 3.62, "kind": "hole localised at the defect"}], "formation_energy_with_fermi_level_at_valence_band_top_eV": {"0": 4.65, "-1": 6.8}, "formation_energy_with_fermi_level_in_mid_gap_eV": 3.92, "growth_for_these_energies": {"chemical_potentials_from_elements_at_0_K_eV": {"Ga": -1.31, "C": 0.0}, "in_equilibrium_with": ["the phases into which the crystal would decompose, in its place", "elemental C", "solid GaN from the Materials Project"]}, "unpaired_electrons": {"0": 1, "-1": 0}, "capture_of_a_carrier": {"charge_before": 0, "captures": "electron", "zero_phonon_line_eV": 3.62, "relaxation_energy_eV": 0.74, "mean_phonon_energy_meV": 82, "huang_rhys_factor": 9.1, "classical_barrier_to_nonradiative_capture_eV": 2.78, "emission_peak_if_radiative_eV": 2.88, "emission_width_at_300_K_eV": 0.61}}, "ground_state": {"method": "r²SCAN", "program": "our DFT code", "energy_above_hull_meV_per_atom": 85, "magnetic_order": "none"}, "notes_on_the_results": {"notes": ["Aligned by the mean electrostatic potential, HSE06's valence-band top lies 0.60 eV below r²SCAN's, and its conduction-band bottom 0.24 eV above r²SCAN's, whose gap is 4.93 eV with the supercell's settings. Unless it is said below, a deep level stays put while those edges move, so its depth changes by that edge's shift.", "With r²SCAN, VASP also relaxed the states that are stable or nearly so in a larger supercell, of 168 atoms whose images lie 13.9 Å apart, and corrected them likewise. That changed their energies by −0.13 eV at +2, −0.07 eV at +1, −0.07 eV at 0 with the hole trapped and −0.01 eV at −1. The results include those changes, while the structures, the relaxation that follows a capture and any other state's energy are the first cell's. Counting from the valence-band top, the first cell alone gave (+2/+1) at 0.31 eV; (+1/0) unsettled at 0.75 eV; (0/−1) at 2.09 eV. Not all of that is settled.", "At the level (0/−1) the hole is localised on a single N (one with 1 Ga and 1 Si neighbours). Its energy is taken from the orbital that it empties, in the distorted cell with that orbital filled, since r²SCAN would spread it out, and moves with the valence-band top from r²SCAN to HSE06.", "At a charge of −1, it has 2 N at 1.69 Å, where C had 2 N at 1.20 Å, and 2 N atoms have moved 0.8 Å away from the defect's site. At a charge of +1, with two unpaired electrons and 78% of the atoms' spin on two N, it has 3 N at 1.77 to 2.01 Å, where C had 2 N at 1.20 Å, and lies 1.0 Å off the site, and 2 N atoms have moved 0.6 to 0.8 Å off their sites. At a charge of +2, with one unpaired electron and 81% of the atoms' spin on one N, it has 4 N at 1.85 to 2.22 Å, where C had 2 N at 1.20 Å, and lies 1.9 Å off the site, and one N atom has moved 1.2 Å away from the defect's site, and two N have formed a bond of 1.60 Å. At a charge of 0 the defect has the localised hole. 53% of its orbital is on one N, with 27% in all on two more N and 9% on one Ga nearby. The first N's bond to Si, of 1.63 Å, lengthens by 0.05 Å, and its bond to Ga, of 1.69 Å, lengthens by 0.01 Å. The N moves 0.39 Å relative to those neighbours.", "By these energies the crystal can't form from N₂ at 1000 K and 1 bar (−1.03 eV for N), so, of the growths that its competing phases allow, the one that needs the least of that gas is taken, whether or not it is the best. These energies put the crystal 82 meV per atom above its competing phases of other formulas, so it is taken as level with them, which narrows the chemical potentials' range or fixes them.", "At a charge of 0 the defect can capture an electron from the conduction-band bottom, which frees 3.62 eV. The atoms then move, by 2.1 amu^½ Å in mass-weighted distance, and give 0.74 eV to phonons, so the emission peaks at 2.88 eV. Of that relaxation, 0.28 eV is the correction for the cell's size, mostly for the ions' polarisation beyond it. The motion and its forces are only those within the cell. By the forces that set off that motion, the phonons' mean energy is 82 meV, and so the Huang–Rhys factor is 9.1. That makes the band 0.58 eV wide at half its height in the cold, and 0.61 eV at 300 K. The two states' parabolas cross 2.8 eV up, which is the classical barrier to capture without light. Any error in HSE06's gap passes into these energies. Stiff modes rule the phonons' mean energy, so the Huang–Rhys factor is a lower bound. The electron is taken from its band's edge, though by this method it first traps itself in this crystal, by 1.38 eV, which would lower the zero-phonon line by as much. In our tests in GaN, this method's emission peaks were 0.15 to 0.9 eV too low.", "At a charge of +2 the last hole lies on the host, is repelled by the defect, and is bound by less than the valence-band top moves from r²SCAN to HSE06, so that charge isn't counted. At a charge of +1, but for the move of the valence-band top to HSE06's, holes are bound hardly more deeply than in the perfect crystal, if at all, and may lie on the host. So that charge isn't counted. By this method a hole also traps itself in the perfect crystal, by 0.30 eV, so no more than the rest of its depth binds it to the defect. Whether a charge more positive than 0 is stable isn't known, since that turns on an energy that this method can't give.", "These numbers aren't settled, and are only for information. With the Fermi level at the valence-band top, the formation energy came out at 3.53 eV at a charge of +2 and 3.90 eV at +1. Counted from the valence-band top, the runs put the level (+2/+1) at 0.37 eV and the level (+1/0) at 0.75 eV.", "No growth is in equilibrium with so unstable a crystal. Its own atoms' chemical potentials are on average 0.08 eV higher than those that are used, and one element's may be many times that, which would shift the formation energies, but not the levels. The supercell's shape and volume were held, and the strain around this Ga reaches its images, so the formation energies may be too high or too low.", "No charge more negative than −1 was calculated, so any level at which this Ga takes electrons into its own s shell is missing. Each charge's spin was chosen at a k-point that splits degenerate levels, and in PBEsol unless another came close there, so a higher one may be the true one. Only the nearest neighbours are listed, so longer bonds may be left out. HSE06 often makes so wide a gap too narrow, by a few tenths of an eV or, in the widest, by over 2 eV, so levels may lie further from one edge or both than is given, and one just inside the true gap may be missed. The edges' error also passes into the formation energies of charged states, and of those with a shallow or localised carrier.", "This defect has no settled list of stable charges in HSE06 or DD-RSH-CAM, so the functionals aren't compared on those, or on whether it has donor or acceptor levels. The one level that can be compared is (0/−1): r²SCAN, HSE06 and DD-RSH-CAM put it 37%, 28% and 37% of the way up their gaps, and differ by 9% of the gap. Levels that aren't settled in HSE06 or DD-RSH-CAM are left out of this comparison, and the functionals may differ more on those. These results aren't independent: each hybrid starts from r²SCAN's structures and spins and tries no other charge, and r²SCAN takes HSE06's band edges.", "Across a series of dopants on C's site in this crystal, r²SCAN, HSE06 and DD-RSH-CAM only partly agree on the trend of the levels that all three give as values. Among 9 dopants, 21 pairs of those levels have the same charges and lie at least 5% of the gap apart in some functional, and all three put 16 of these pairs in the same order. That leaves out any level that one of them doesn't settle, on which they may agree less. On whether a dopant can turn positive, negative, both or neither anywhere in the gap, they agree for 4 of the 6 whose stable charges all three give."]}, "run_times": {"this_property": ["Our DFT code, r²SCAN single point (14 atoms, 75 k-points): 8 s on 4 vCPUs (AMD EPYC).", "Our DFT code, HSE06 single point with band energies (14 atoms, 36 k-points, bands at 5 k-points): 26 s on 16 vCPUs (AMD EPYC).", "Our DFT code, r²SCAN single point with band energies (14 atoms, 144 k-points, bands at 4 k-points): 12 s on 4 vCPUs (AMD EPYC).", "Our DFT code, r²SCAN DFPT Γ-point phonons, permittivity and Born charges with their ground state (14 atoms, 75 k-points, further k-points of its own for the field's response): 12 s on 16 vCPUs (AMD EPYC).", "pydefect, finite-size charge corrections, 33 runs: 2 to 5 s each on 4 vCPUs (AMD EPYC), summing to 90 s.", "Its runs, timed or not, include those on the perfect crystal, and any on an element, but not those behind its hull of competing phases."]}}